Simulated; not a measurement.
{"formula": "La2CoPt3As4", "space_group": "P-4m2", "property": "relaxed structure and formation energy", "method": {"name": "r²SCAN", "program": "our DFT code", "known_error": "On magnetic metals in our tests, it missed measured formation enthalpies by 0.08 eV per atom and volumes by 2% on average. Its competing phases and elements may have used any of our builds. Put on one zero, their energies agreed within 0.13 meV per atom in nine of ten, but about one magnetic run in fifty ended in another state."}, "notes": ["A learned potential took the relaxation's first steps, and DFT finished it. No distortion of lower symmetry was looked for, except any that an order of spins or orbitals brings, so the crystal may be unstable against one.", "The values with spin–orbit coupling rest on a further run, with no atom moved and the spins started along c. All the others leave it out. In our tests on six compounds, our DFT code and VASP differed by 0.01 eV per atom on average in the coupling's effect on the formation energy.", "The hull is built from a list of measured and predicted phases of these elements, in the same method. Most of those were relaxed by a learned potential and then loosely by DFT, which in a few left the potential's cell as it was.", "In our tests the cohesive energies of 22 transition metals missed by 0.4 eV per atom on average, and a compound carries its elements' errors in proportion.", "The states at the Fermi level are averaged over about 0.1 eV.", "A label such as Pt1 counts that element's sites, in the structure's order.", "Our list of phases has no other structure of this formula, so none was compared.", "r²SCAN puts the magnetic metals Cr, Fe and Co too low in energy beside many of their compounds, so one that has been made can seem unstable, most of all where that element is among its competing phases. In our tests, the formation energies of CoSb, Co₂P, Zr₂Co, HfCo₂, FeGe, FeSi and Cr₃Si lay about 0.1 to 0.2 eV per atom above measured ones, but those of Pt's alloys with Cr or Fe (CrPt₃, FePt, FePt₃ and Fe₃Pt) lay about as far below.", "r²SCAN can give a metal moments that are too large, or that the real one lacks, and can choose the wrong order."], "caution": "Some of these results are doubtful; see the notes after them.", "values": {"formation_energy_eV_per_atom": -0.967, "energy_above_hull_meV_per_atom": 95, "cohesive_energy_eV_per_atom": 5.08, "band_gap_eV": 0.0, "states_at_fermi_level_per_eV_per_atom": 0.21, "unenhanced_sommerfeld_coefficient_mJ_per_K2_per_mol_of_atoms": 0.49, "density_g_per_cm3": 10.5, "volume_Å3_per_atom": 19.32, "magnetic_order": "ferromagnetic", "kind_of_order_is_decided_in_this_method": false, "net_moment_μB_per_formula_unit": 1.51, "formation_energy_with_spin_orbit_eV_per_atom": -0.952, "band_gap_with_spin_orbit_eV": 0.0, "states_at_fermi_level_with_spin_orbit_per_eV_per_atom": 0.23, "dimensions_of_bonding": 3, "is_polar": false, "nearest_neighbours_Å": {"Pt–As": 2.5, "Co–As": 2.55, "La–Co": 3.29}, "neighbours": {"La": "2 Co at 3.29 Å, 6 Pt (2 at 3.29 and 4 at 3.40 Å) and 8 As (4 at 3.34 and 4 at 3.35 Å) [1 more As at 3.70 Å]", "Co": "4 As at 2.55 Å, 4 Pt at 3.12 Å and 4 La at 3.29 Å [CoAs₄ tetrahedron, angles 104 to 120°]", "Pt1": "4 As at 2.55 Å, 4 Co at 3.12 Å and 4 La at 3.29 Å [PtAs₄ tetrahedron, angles 104 to 120°]", "Pt2": "5 As at 2.50 Å and 4 La at 3.40 Å [distorted PtAs₅ square pyramid]", "As1 and As2": "4 Pt at 2.50 Å and 4 La at 3.35 Å", "As3": "3 Pt (1 at 2.50 and 2 at 2.55 Å), 2 Co at 2.55 Å and 4 La at 3.34 Å"}, "shortest_distances_of_other_pairs_Å": {"Pt–Pt": 3.92}, "lowest_mixture_of_other_formulas": [{"formula": "LaPtAs", "space_group": "P6_3/mmc", "share_of_atoms": 0.6, "formation_energy_eV_per_atom": -1.473, "structure_is_by_analogy": true}, {"formula": "PtAs2", "space_group": "Pa-3", "share_of_atoms": 0.3, "formation_energy_eV_per_atom": -0.592, "structure_is_from": "the Materials Project"}, {"formula": "Co", "share_of_atoms": 0.1}], "energy_above_that_mixture_meV_per_atom": 95}, "structure": {"cell": {"a": 4.417, "c": 9.904}, "sites": [["La", "2g", 0, 0.5, 0.2462], ["Co", "1a", 0, 0, 0], ["Pt", "1b", 0.5, 0.5, 0], ["Pt", "2g", 0, 0.5, 0.6193], ["As", "1c", 0.5, 0.5, 0.5], ["As", "1d", 0, 0, 0.5], ["As", "2g", 0, 0.5, 0.8721]], "relaxed_in": "r²SCAN", "before_relaxation": {"source": "a calculated one from the Alexandria database", "space_group": "P-4m2", "cell": {"a": 4.401, "c": 10.083}, "sites": [["La", "2g", 0, 0.5, 0.2455], ["Co", "1a", 0, 0, 0], ["Pt", "1b", 0.5, 0.5, 0], ["Pt", "2g", 0, 0.5, 0.6238], ["As", "1c", 0.5, 0.5, 0.5], ["As", "1d", 0, 0, 0.5], ["As", "2g", 0, 0.5, 0.8727]]}}, "notes_on_the_results": {"notes": ["Through its 8 As, La shares faces with 4 La and 5 Pt, edges with 4 La, 2 Co and 2 Pt, and corners with 4 La, 4 Co and 8 Pt. Through its 4 As, Co shares edges with 4 La and 4 Pt, and corners with 8 La, 4 Co (Co–As–Co 120°) and 4 Pt. Through its 4 As, Pt1 shares edges with 4 La and 4 Co, and corners with 8 La and 8 Pt (Pt–As–Pt 120°). Through its 5 As, Pt2 shares faces with 5 La, edges with 4 Pt, and corners with 4 La, 2 Co and 6 Pt (Pt–As–Pt 120 to 124°).", "The formation energy is relative to double hcp La, ferromagnetic fcc Co (lower in r²SCAN than its usual form), fcc Pt and black As (not its usual form).", "The magnetic order is undecided, since the lowest states are too close to rank with confidence."]}, "run_times": {"relaxation_and_ground_state": ["The learned potential PET-OMat, first guess at the structure, which DFT may not use (10 atoms): 6 s on 4 vCPUs (AMD EPYC).", "Our DFT code, r²SCAN single point, 4 runs (10 atoms): from 15 s (64 k-points, spin-polarised) to 52 s (256 k-points, spin-polarised, light settings) on 4 vCPUs, summing to 2.4 min.", "Our DFT code, r²SCAN single point, 10 runs (spin-polarised): from 16 s (20 atoms, 128 k-points, light settings) to 1.7 min (40 atoms, 64 k-points, light settings) on 16 vCPUs, summing to 6.8 min.", "Our DFT code, r²SCAN relaxation (10 atoms, 196 k-points, spin-polarised, 6 steps): 22 s on 16 vCPUs (AMD EPYC).", "Our DFT code, r²SCAN single point with band energies (10 atoms, 512 k-points, bands at 126 k-points, spin-polarised): 27 s on 16 vCPUs (AMD EPYC).", "Our DFT code, r²SCAN single point with density of states (10 atoms, 147 k-points, 1,176-point k-mesh for the density of states, spin-polarised): 39 s on 16 vCPUs (AMD EPYC).", "Our DFT code, r²SCAN+SOC single point with density of states (10 atoms, 147 k-points, 1,176-point k-mesh for the density of states): 42 s on 16 vCPUs (AMD EPYC).", "Together these used 2.6 vCPU-hours."]}}